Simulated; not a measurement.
{"formula": "RbNb4Br11", "space_group": "Pmma", "property": "band gap under pressure", "method": {"name": "r²SCAN+rVV10, from cells of slightly less and more volume with the shape and atoms relaxed, at 0 K", "program": "dft", "known_error": "In our tests of r²SCAN on nine mostly stiff crystals without moments, the gap's dE/d ln V was on average 1.0 eV from the measured one and its dE/dP 7 meV per GPa, though a soft crystal's error per GPa can be many times that."}, "caution": "Some of these results are doubtful; see the notes after them.", "structure": {"cell": {"a": 16.929, "b": 7.262, "c": 6.933}, "sites": [["Rb", "2e", 0.25, 0, 0.499], ["Nb", "4g", 0, 0.2925, 0], ["Nb", "4j", 0.1392, 0.5, 0.1193], ["Br", "2f", 0.25, 0.5, 0.4174], ["Br", "4i", 0.0848, 0, 0.8563], ["Br", "4j", 0.0862, 0.5, 0.7732], ["Br", "4k", 0.25, 0.2616, 0.9802], ["Br", "8l", 0.0796, 0.2431, 0.3237]], "relaxed_in": "r²SCAN+rVV10", "starting_structure": "a calculated one from the Materials Project"}, "values": {"gap_slope_with_pressure_meV_per_GPa": -11.2, "gap_slope_with_log_volume_eV": 0.3, "least_direct_gap_slope_with_log_volume_eV": 0.09, "hydrostatic_bulk_modulus_GPa": 26.9}, "ground_state": {"method": "r²SCAN+rVV10", "program": "dft", "energy_above_hull_meV_per_atom": 3, "band_gap_eV": 0.48, "magnetic_order": "none"}, "notes_on_the_results": {"notes": ["With 2% less and more volume (steps of 0.02 in ln V), and the shape and atoms relaxed, the pressure changes by +0.58 and −0.49 GPa, which is a bulk modulus of 26.9 GPa. Each 1% of volume changes a by 0.14%, b by 0.22% and c by 0.64%.", "The r²SCAN+rVV10 gap changes by −6 meV when squeezed and by +6 meV when stretched, so dE/d ln V is 0.30 eV and dE/dP is −11.2 meV per GPa.", "The least direct gap changes by −2 meV when squeezed and by +2 meV when stretched, so its dE/d ln V is 0.09 eV and its dE/dP is −3.3 meV per GPa.", "A slope of under 1 eV in the volume is within the method's error, so even its sign is unsure.", "The remaining notes are on the crystal's structure and ground state.", "In r²SCAN+rVV10, a gap as narrow as this crystal's is often half the real one, or less."]}, "run_times": {"this_property": ["r²SCAN+rVV10 relaxation in a fixed cell, 6 runs (32 atoms, 60 k-points): from 18 s (1 step) to 86 s (3 steps) on 16 vCPUs, summing to 4.7 min.", "r²SCAN+rVV10 single point with band energies, 3 runs (32 atoms, bands at 25 k-points): from 18 s (32 k-points) to 30 s (36 k-points) on 16 vCPUs, summing to 71 s.", "Together these used 94 vCPU-minutes."]}}